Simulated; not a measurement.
{"formula": "MgMn2WO6", "space_group": "P2_1/c", "property": "relaxed structure and formation energy", "method": {"name": "r²SCAN+U (U = 1.7 eV on Mn and 3 eV on W)", "program": "dft", "known_error": "On oxides and halides with a U in our tests, it missed measured formation enthalpies by 0.03 eV per atom and volumes by 1% on average. Its competing phases and elements may have used any of our builds. Put on one zero, their energies agreed within 0.13 meV per atom in nine of ten, but about one magnetic run in fifty ended in another state."}, "notes": ["A learned potential took the relaxation's first steps, and DFT finished it. No distortion of lower symmetry was looked for, except any that an order of spins or orbitals brings, so the crystal may be unstable against one.", "The values with spin–orbit coupling rest on a further run, with no atom moved and the spins started along c. All the others leave it out.", "The hull is built from a list of measured and predicted phases of these elements, in the same method. Most of those were relaxed by a learned potential and then loosely by DFT, which in a few left the potential's cell as it was.", "The energies of the metals with a U, and of O₂, F₂ and Cl₂, each have a shift that is fitted to measured formation enthalpies.", "A label such as O1 counts that element's sites, in the structure's order.", "The formation energy is relative to hcp Mg, Mn's fitted energy, W's fitted energy and O₂'s fitted energy.", "Our list of phases has no other structure of this formula, so none was compared.", "The formation energy isn't corrected for spin–orbit coupling.", "In our tests on oxides of divalent Mn or Ni, the gap in r²SCAN with a U was mostly too narrow, by up to 1.8 eV.", "With spin–orbit coupling a gap in r²SCAN+U is usually too narrow, so it needn't be nearer the real one than the gap without.", "r²SCAN+U can choose the wrong magnetic order, or give one to a crystal that really has none."], "values": {"formation_energy_eV_per_atom": -2.334, "energy_above_hull_meV_per_atom": 22, "band_gap_eV": 2.58, "gap_is_direct": false, "least_direct_gap_eV": 2.65, "density_g_per_cm3": 6.41, "volume_Å3_per_atom": 10.72, "magnetic_order": "antiferromagnetic", "kind_of_order_is_decided_in_this_method": true, "net_moment_μB_per_formula_unit": 0.0, "band_gap_with_spin_orbit_eV": 2.47, "dimensions_of_bonding": 3, "is_polar": false, "nearest_neighbours_Å": {"W–O": 1.91, "Mg–O": 2.04, "Mn–O": 2.12}, "neighbours": {"Mg": "6 O (2 at 2.04, 2 at 2.09 and 2 at 2.11 Å) [MgO₆ octahedron, angles 86 to 94°]", "Mn": "8 O (4 at 2.12 to 2.23 and 4 at 2.52 to 2.76 Å) [1 more O at 3.22 Å]", "W": "6 O (2 at 1.91, 2 at 1.92 and 2 at 1.94 Å) [WO₆ octahedron]", "O1": "1 W at 1.94 Å, 1 Mg at 2.11 Å and 2 Mn at 2.12 and 2.23 Å", "O2": "1 W at 1.91 Å, 1 Mg at 2.04 Å and 3 Mn (1 at 2.15, 1 at 2.58 and 1 at 2.65 Å)", "O3": "1 W at 1.92 Å, 1 Mg at 2.09 Å and 3 Mn (1 at 2.12, 1 at 2.52 and 1 at 2.76 Å)"}, "shortest_distances_of_other_pairs_Å": {"Mg–Mn": 3.07, "Mn–W": 3.1, "Mn–Mn": 3.68, "Mg–W": 3.75}, "lowest_mixture_of_other_formulas": [{"formula": "MnWO4", "space_group": "P2/c", "share_of_atoms": 0.6, "formation_energy_eV_per_atom": -2.255, "structure_is_from": "the Materials Project"}, {"formula": "MgO", "space_group": "Fm-3m", "share_of_atoms": 0.2, "formation_energy_eV_per_atom": -3.047, "structure_is_from": "the Materials Project"}, {"formula": "MnO", "space_group": "Fm-3m", "share_of_atoms": 0.2, "formation_energy_eV_per_atom": -1.97, "structure_is_from": "the Materials Project"}], "energy_above_that_mixture_meV_per_atom": 22}, "structure": {"cell": {"a": 5.212, "b": 5.395, "c": 9.237, "beta": 124.37}, "sites": [["Mg", "2a", 0, 0, 0], ["Mn", "4e", 0.2578, 0.0499, 0.7472], ["W", "2d", 0.5, 0, 0.5], ["O", "4e", 0.1433, 0.0559, 0.2618], ["O", "4e", 0.2521, 0.6816, 0.0563], ["O", "4e", 0.3963, 0.2011, 0.0692]], "relaxed_in": "r²SCAN+U (U = 1.7 eV on Mn and 3 eV on W)", "before_relaxation": {"source": "a calculated one from the Open Quantum Materials Database", "space_group": "P2_1/c", "cell": {"a": 5.204, "b": 5.406, "c": 9.203, "beta": 124.42}, "sites": [["Mg", "2a", 0, 0, 0], ["Mn", "4e", 0.2611, 0.0545, 0.7489], ["W", "2d", 0.5, 0, 0.5], ["O", "4e", 0.1387, 0.0541, 0.2591], ["O", "4e", 0.2525, 0.6838, 0.0582], ["O", "4e", 0.3936, 0.1992, 0.0686]]}}, "notes_on_the_results": {"notes": ["Through its 6 O, Mg shares faces with 2 Mn, edges with 4 Mn, and corners with 2 Mn and 6 W. Through its 8 O, Mn shares faces with 1 Mg and 1 W, edges with 2 Mg, 4 Mn and 2 W, and corners with 1 Mg, 6 Mn and 1 W. Through its 6 O, W shares faces with 2 Mn, edges with 4 Mn, and corners with 6 Mg and 2 Mn.", "Occupations of the d shells' natural orbitals, out of 1 for each spin, with U = 1.7 eV on Mn and 3 eV on W: Mn, majority 1.00 × 2, 0.99 × 3 and minority 0.08, 0.07, 0.04, 0.03 × 2; W, 0.40 × 2, 0.35, 0.34, 0.32 in both spins.", "The band gap is indirect, from a point near k = (0.37, 0.25, −0.49) to the zone-boundary point k = (0.5, 0, −1). The least direct gap lies at the zone-boundary point k = (0.5, 0, −1). Here k is in the reciprocal axes of the conventional cell."]}, "run_times": {"relaxation_and_ground_state": ["The learned potential PET-OMat, first guess at the structure, which DFT may not use (20 atoms): 7 s on 4 vCPUs (AMD EPYC).", "r²SCAN+U single point, 5 runs (20 atoms, 48 k-points, spin-polarised): from 16 s (light settings) to 25 s on 4 vCPUs (AMD EPYC), summing to 1.7 min.", "r²SCAN+U single point, 13 runs (spin-polarised): from 8 s (20 atoms, 48 k-points, light settings) to 25 s (20 atoms, 200 k-points) on 16 vCPUs (AMD EPYC), summing to 3.3 min.", "r²SCAN+U relaxation (20 atoms, 48 k-points, spin-polarised, 6 steps): 18 s on 16 vCPUs (AMD EPYC).", "r²SCAN+U single point with band energies, 4 runs (20 atoms, spin-polarised): from 10 s (36 k-points, bands at 18 k-points) to 39 s (200 k-points, bands at 154 k-points) on 16 vCPUs (AMD EPYC), summing to 1.8 min.", "r²SCAN+U+SOC single point with band energies, 2 runs (20 atoms, 36 k-points): 22 s (bands at 18 k-points) and 25 s (with a search for the band edges over many further k-points) on 16 vCPUs (AMD EPYC).", "Together these used 1.8 vCPU-hours."]}}